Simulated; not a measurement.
{"step": "cyclo[CH(SiH2)CHCHCHCH]* → (Cp)* + SiH2*", "abbreviations": {"Cp": "cyclopentadienyl, C5H5"}, "face": "CoSi₂(111)", "about": "Part of a network of reactions for the thermal atomic layer deposition of CoSi2 on itself. The slab was cut from the crystal at rev-vdW-DF2's lattice (a = 5.349 Å), and is 10.7 Å thick, with its lowest 50% of atoms held and Si outermost. In rev-vdW-DF2 it had the lowest surface energy of 18 endings of 9 low-index faces that aren't polar, each in its smallest cell, at chemical potentials midway between those of the film's equilibria with its two neighbouring solids. In rev-vdW-DF2's tests of this slab with Cl, CO and an adatom, a finer k-mesh than the energies' moved an energy of adsorption by up to 0.02 eV (1.6%), a wider cell (where the site was the same) by 0.01 eV (1.2%), and more held layers by 0.09 eV (7.5%), where the percentages are of those energies' mean size.", "method": "Plane-wave PAW DFT in our DFT code. rev-vdW-DF2 made the structures and vibrations, from starts that learned potentials proposed, and r²SCAN+rVV10, optB88-vdW and RPBE are single points on those structures. optB88-vdW is close kin to rev-vdW-DF2, so their agreement shows little, and RPBE has no dispersion, so it binds large fragments too weakly. A star marks what is adsorbed. Each fragment is alone in its cell on a clean face, where a film that grows is crowded and rough. Energies are electronic, with no zero-point energy unless they say so. The slab is Co36Si72, with its lowest 54 atoms held, in a cell of 1.12 nm² by 27.5 Å, with a dipole correction. Its k-mesh is 2×2 shifted for structures and 3×3 shifted for energies, which are extrapolated from a Gaussian smearing of 0.2 eV. Each energy had a search for lower electronic states. rev-vdW-DF2's also tested for a magnet, and the other methods have spin only where it found one. Wavenumbers are with the slab held still, so by the reduced mass the stretch of a bond to one of its atoms is too low, by up to about half where that atom is much the lighter. Reactants and products are each at their lowest found, and apart, from runs that aren't among those timed here. Atoms count as bonded within 1.22 times the sum of their covalent radii plus 0.1 Å, and hollows of different stacking aren't told apart.", "search": "The learned potential PET-MAD began 18 scans and 40 guesses with the bonds half made, and refined the lowest, which it also tried at 24 other places. Another learned potential climbed from 32 copies of the lowest tops. DFT tried 3 of the lowest paths, and a lower one may exist. Moves between sites and conformers are taken to be faster than the step. One calculator jumped between all these structures, which is the likely cause of any warning on its trajectory's energy.", "known_errors": ["Against 15 barriers of small molecules on Ru, Rh, Ir and NiAl, derived from measurements (three are those of functionals that match molecular beams, one of them RPBE), the mean absolute error was 0.41 eV (46% of the mean size) in rev-vdW-DF2, 0.50 (55%) in r²SCAN+rVV10, 0.35 (39%) in optB88-vdW and 0.16 (18%) in RPBE. On average rev-vdW-DF2 put the 7 from the gas 0.56 eV (77%) too low, the 5 splittings on the surface 0.29 eV (31%) too low and the 3 recombinations 0.28 eV (22%) too high. In rev-vdW-DF2, 29 differences between them of over 0.2 eV (0.87 on average) were 58% off, and 86% had the right sign. So rev-vdW-DF2 missed our pass mark (0.2 eV and 25%, with differences under 50% off and 85% right in sign). RPBE met it. Trends between faces are barely tested. No measured case had a halogen, a precursor or a large ligand, or was on Mo or a silicide.", "A random 162 steps were searched again on PET-MAD alone, about three times as hard and from another seed. In rev-vdW-DF2 its top was over 0.1 eV lower (about 14% of a typical barrier) in 24, and that much higher in 11. Only 10 of the lower ones were converged saddles that lead to the products, and those were at most 0.5 eV lower.", "As a test of the program alone, VASP made r²SCAN+rVV10 single points on the same structures for 1099 steps of smaller fragments without spin. Its barriers differed from our DFT code's by a mean 0.004 eV (0.6% of their mean size), and by at most 0.03."], "outcome": "The top is a saddle that was converged on DFT's forces, with a negative curvature along its mode. DFT relaxations from its two sides gave the structures before and after it. Those could stop at 0.05 eV/Å, so either may be a shelf and no true minimum.", "top_above_the_reactants_eV": {"rev-vdW-DF2": 0.28, "r²SCAN+rVV10": 0.26, "optB88-vdW": 0.32, "RPBE": 0.34, "range": "0.08 eV, 27% of their mean size (0.06 eV without RPBE)"}, "reaction_energy_eV": {"rev-vdW-DF2": -0.15, "r²SCAN+rVV10": -0.23, "optB88-vdW": -0.15, "RPBE": -0.17, "range": "0.08 eV, 46% of their mean size (0.08 eV without RPBE)", "signs": "agree"}, "rates": {"about": "By transition-state theory, at kT/h over the highest in free energy of the top and the two sides, with no tunnelling, diffusion or count of equivalent paths. Where two fragments meet, a constant is per site, and is to be multiplied by both coverages. The adsorbate's atoms vibrate harmonically on a rigid slab, with imaginary modes and those under 50 cm⁻¹ raised to that, which understates the entropy of what is loosely bound.", "°C": [200, 300, 400], "forward": {"rev-vdW-DF2_zero_point_change_to_the_top_eV": -0.04, "rev-vdW-DF2_prefactor_over_the_top_at_300_°C_per_s": "4.8e+12", "log10_rate_constant_per_s": {"rev-vdW-DF2": [10.1, 10.6, 10.9], "r²SCAN+rVV10": [10.3, 10.8, 11.1], "optB88-vdW": [9.7, 10.2, 10.6], "RPBE": [9.4, 10.0, 10.5], "range": [0.9, 0.8, 0.6], "range_without_RPBE": [0.6, 0.6, 0.5]}}, "backward": {"rev-vdW-DF2_zero_point_change_to_the_top_eV": -0.02, "rev-vdW-DF2_prefactor_over_the_top_at_300_°C_per_s": "1.6e+12", "log10_rate_constant_per_s": {"rev-vdW-DF2": [7.8, 8.6, 9.1], "r²SCAN+rVV10": [7.2, 8.1, 8.7], "optB88-vdW": [7.4, 8.2, 8.8], "RPBE": [7.0, 7.9, 8.5], "range": [0.8, 0.7, 0.6], "range_without_RPBE": [0.6, 0.5, 0.4]}}}, "in_rev-vdW-DF2": {"apart": {"cyclo[CH(SiH2)CHCHCHCH]*": "Si to 1 Co and 2 Si; C to 1 Co and 1 Si (×2)", "(Cp)*": "C to 1 Si; C to 1 Co and 1 Si (×2)", "SiH2*": "Si to 1 Co and 2 Si"}, "along_the_path": {"before": {"eV_against_the_top_on_the_structures_mesh": -0.28, "parting_Si1–C4_Å": 1.98, "bonded": "Si to 1 Co and 2 Si; C to 1 Co and 1 Si (×2)"}, "top": {"eV_against_the_top_on_the_structures_mesh": 0.0, "parting_Si1–C4_Å": 2.35, "bonded": "Si to 1 Co and 2 Si; C to 1 Si; C to 1 Co and 1 Si (×2)"}, "after": {"eV_against_the_top_on_the_structures_mesh": -0.24, "parting_Si1–C4_Å": 3.13, "bonded": "Si to 1 Co and 2 Si; C to 1 Si; C to 1 Co and 1 Si"}}, "at_the_top": {"bonds_to_the_slab_Å": {"Si1–Co(s)": [2.23], "Si1–Si(s)": [2.64, 2.73], "C8–Si(s)": [2.04], "C10–Co(s)": [2.1], "C10–Si(s)": [2.37], "C12–Co(s)": [2.24], "C12–Si(s)": [2.38]}, "own_bonds_Å": {"Si1–H2": 1.5, "Si1–H3": 1.51, "Si1–C4": 2.35, "C4–C6": 1.4, "C6–C8": 1.43, "C8–C10": 1.5, "C4–C12": 1.49, "C10–C12": 1.46}, "bader_charge_e": -0.44, "bader_charges_e": {"Si1": 1.58, "C4": -0.23, "C6": -0.01, "C8": -0.42, "C10": -0.18, "C12": -0.21}, "work_function_eV": {"clean": 5.15, "with_it": 4.21}, "d_band_centre_of_the_bonded_atoms_when_clean_eV": -1.26, "largest_move_of_a_slab_atom_Å": 0.34, "wavenumbers_cm-1": "239i 97 114 116 159 200 247 308 312 471 547 578 596 650 707 745 774 801 841 863 901 911 921 964 1007 1038 1048 1217 1241 1265 1327 1407 2067 2082 3020 3034 3042 3062 3111", "structure_Å": "Si1 0.00 0.00 1.64; H2 0.65 0.96 2.60; H3 0.01 -1.34 2.33; C4 -2.14 0.49 2.48; H5 -1.59 -0.04 3.27; C6 -2.42 1.86 2.59; H7 -1.76 2.60 3.06; C8 -3.71 2.17 2.05; H9 -4.32 2.95 2.50; C10 -4.30 0.86 1.62; H11 -5.36 0.68 1.82; C12 -3.28 -0.17 1.78; H13 -3.57 -1.19 2.05; Co(s) -0.09 0.25 -0.57; Si(s) -1.95 -0.91 -0.04; Si(s) 1.90 -0.85 0.01; Si(s) -3.81 2.57 0.05; Co(s) -3.84 0.26 -0.34"}}, "run_times": ["a search for a fragment's poses with the learned potential PET-MAD (121 atoms): 908 s on 16 vCPUs (AMD EPYC).", "a search for a step's saddles with the learned potential PET-MAD (121 atoms): 1,155 s on 16 vCPUs (AMD EPYC).", "rev-vdW-DF2 search for a saddle and its ends in our DFT code, with the learned potential PET-MAD choosing the steps, 2 runs (121 atoms): 581 to 789 s each on 16 vCPUs (AMD EPYC).", "rev-vdW-DF2 relaxation of a slab in our DFT code (108 atoms): 32 s on 16 vCPUs (AMD EPYC).", "rev-vdW-DF2 single point on a slab in our DFT code, with a search for lower electronic states, 3 runs (108 to 121 atoms): 19 to 348 s each on 16 vCPUs (AMD EPYC).", "r²SCAN+rVV10 single point on a slab in our DFT code, with a search for lower electronic states, 2 runs (108 to 121 atoms): 115 to 217 s each on 16 vCPUs (AMD EPYC).", "optB88-vdW single point on a slab in our DFT code, with a search for lower electronic states, 2 runs (108 to 121 atoms): 45 to 54 s each on 16 vCPUs (AMD EPYC).", "RPBE single point on a slab in our DFT code, with a search for lower electronic states, 2 runs (108 to 121 atoms): 34 to 58 s each on 16 vCPUs (AMD EPYC).", "searches for saddles and their ends with a learned potential, and not DFT (121 atoms): 13 s on one shared H100.", "rev-vdW-DF2 force constants of an adsorbate by finite differences in our DFT code, 3 runs (121 atoms): 441 to 579 s each on 16 vCPUs (AMD EPYC)."]}